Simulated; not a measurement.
{"formula": "AgCuZrSe3", "space_group": "Cmcm", "property": "effective masses", "method": {"name": "r²SCAN without spin–orbit coupling or phonons, as the bare bands' conductivity masses, averaged over each edge's carriers at 300 K", "program": "The DFT code and BoltzTraP2 26.3.1"}, "notes": ["A carrier's mass is the harmonic mean over directions.", "The distance to the next band is the least at one k-point, among the states within 0.1 eV of the edge.", "Coordinates of k are in the reciprocal axes of the conventional cell.", "The remaining notes are on the crystal's structure and ground state.", "r²SCAN puts Cu's and Ag's filled d levels too high, so such a compound's gap is typically 0.6 to 1.1 eV too narrow, and can close."], "caution": "Some of these results are doubtful; see the notes after them.", "structure": {"cell": {"a": 3.8, "b": 12.958, "c": 10.187}, "sites": [["Ag", "4c", 0, 0.2264, 0.25], ["Cu", "4c", 0, 0.532, 0.25], ["Zr", "4a", 0, 0, 0], ["Se", "4c", 0, 0.911, 0.25], ["Se", "8f", 0, 0.36, 0.5585]], "relaxed_in": "r²SCAN", "starting_structure": "a calculated one from the Open Quantum Materials Database"}, "values": {"electron_mass_mₑ": 0.56, "electron_masses_by_direction_mₑ": {"along a": 0.31, "along b": 0.54, "along c": 2.8}, "electron_density_of_states_mass_mₑ": 0.7, "effective_density_of_conduction_states_at_300_K_per_cm3": 1.5e+19, "conduction_bottom_at": "Γ", "distance_to_the_next_conduction_band_eV": 0.0, "hole_mass_mₑ": 0.5, "hole_masses_by_direction_mₑ": {"along a": 0.21, "along c": 0.83, "along b": 24}, "hole_density_of_states_mass_mₑ": 1.4, "effective_density_of_valence_states_at_300_K_per_cm3": 4.1e+19, "valence_top_at": "zone-boundary point k = (0, 1, 0)", "distance_to_the_next_valence_band_eV": 0.17}, "ground_state": {"method": "r²SCAN", "program": "dft", "energy_above_hull_meV_per_atom": 47, "magnetic_order": "none"}, "notes_on_the_results": {"notes": ["The gap of these bands, 0.39 eV, is well under HSE06's with spin–orbit coupling, 0.83, so a light band's mass is probably too light."], "on_the_method": {"known_error": "These bands' gap is far from HSE06's, which our tests don't cover, and a light band's mass can then be off by a factor of two or more."}}, "run_times": {"this_property": ["r²SCAN single point with band energies, 2 runs (12 atoms, 96 k-points): 28 s (bands at 1 k-point) and 44 s (bands at 50 k-points) on 4 vCPUs (Intel Xeon).", "r²SCAN single point with band energies, 5 runs (12 atoms, 96 k-points): from 15 s (bands at 162 k-points) to 31 s (bands at 320 k-points) on 16 vCPUs (AMD EPYC), summing to 1.8 min.", "BoltzTraP2, band interpolation and Boltzmann transport (12 atoms, 5 bands, 679 irreducible k-points): 17 s on 4 vCPUs (AMD EPYC).", "Together these used 35 vCPU-minutes."]}}